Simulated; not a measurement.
{"formula": "Cu5P", "space_group": "C2/m", "property": "electric field gradients and quadrupole couplings", "method": {"name": "r²SCAN", "program": "dft", "known_error": "In our tests on 74 crystals, 83 quadrupole couplings of various elements lay typically 10% from the measured ones, and within 25% four times in five, though small ones can be far off."}, "notes": ["The gradients are for atoms at rest. Vzz is the tensor's principal value of largest size. A coupling is the size of eQVzz/h, for the isotope's tabulated quadrupole moment Q (Stone, IAEA, INDC(NDS)-0833, 2021). A site's number counts its element's sites in the structure's order."], "caution": "Some of these results are doubtful; see the notes after them.", "structure": {"cell": {"a": 4.35, "b": 7.848, "c": 4.29, "beta": 107.07}, "sites": [["Cu", "2a", 0, 0, 0], ["Cu", "4g", 0, 0.3355, 0], ["Cu", "4h", 0, 0.1651, 0.5], ["P", "2d", 0, 0.5, 0.5]], "relaxed_in": "r²SCAN", "starting_structure": "a calculated one from the Alexandria database"}, "values": {"sites": {"Cu1": {"Vzz_1e21_V_per_m2": -2.7, "asymmetry": 0.71, "Vzz_axis": "along b (towards a neighbouring Cu)", "isotope": "63Cu", "quadrupole_coupling_size_MHz": 14.4, "highest_NQR_line_MHz": 7.77}, "Cu2": {"Vzz_1e21_V_per_m2": 2.48, "asymmetry": 0.55, "Vzz_axis": "at 32° to its shortest bond (to P)", "isotope": "63Cu", "quadrupole_coupling_size_MHz": 13.2, "highest_NQR_line_MHz": 6.91}, "Cu3": {"Vzz_1e21_V_per_m2": -2.35, "asymmetry": 0.26, "Vzz_axis": "at 38° to its shortest bond (to Cu)", "isotope": "63Cu", "quadrupole_coupling_size_MHz": 12.5, "highest_NQR_line_MHz": 6.32}, "P": {"Vzz_1e21_V_per_m2": -0.72, "asymmetry": 0.54}}}, "ground_state": {"method": "r²SCAN", "program": "dft", "energy_above_hull_meV_per_atom": 105, "magnetic_order": "none"}, "notes_on_the_results": {"notes": ["By Löwdin's projections, Cu1's d orbitals hold 9.78 electrons, and dxy + dx²−y² − (dxz + dyz)/2 − dz² is −0.02, with z along the axis of Vzz; Cu2's d orbitals hold 9.77 electrons, and dxy + dx²−y² − (dxz + dyz)/2 − dz² is +0.04, with z along the axis of Vzz; Cu3's d orbitals hold 9.77 electrons, and dxy + dx²−y² − (dxz + dyz)/2 − dz² is −0.02, with z along the axis of Vzz. These counts move charge from anions to cations, so they compare only between sites with like neighbours, and to about 0.03 electron. A positive imbalance makes Vzz more positive, but uneven p orbitals, which aren't counted, often outweigh it.", "At P, a coarser mesh of k-points may change the gradient by up to a quarter, or by 0.04 × 10²¹ V/m² where it is small.", "The remaining notes are on the crystal's structure and ground state.", "Another structure of this formula, one from Alexandria in space group Cmmm, lies 41 meV per atom below the crystal."]}, "run_times": {"this_property": ["r²SCAN single point with electric field gradients, 2 runs (6 atoms): 20 s (5,760 k-points) and 34 s (2,700 k-points) on 16 vCPUs.", "r²SCAN single point (6 atoms, 1,350 k-points): 82 s on 4 vCPUs (Intel Xeon).", "Together these used 20 vCPU-minutes."]}}